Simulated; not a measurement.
{"formula": "Cs2CeSnSe4", "space_group": "P2/m", "property": "band gap", "method": {"name": "HSE06, without phonons or spin–orbit coupling, but for the values that name the coupling", "program": "dft", "known_error": "In our three tests on gaps that end in an empty f level, HSE06 without spin–orbit coupling lay 0 to 1.1 eV above the measured optical gap."}, "notes": ["The change that spin–orbit coupling makes to the gap is from HSE06 made self-consistent with it.", "Coordinates of k are in the reciprocal axes of the conventional cell.", "The remaining notes are on the crystal's structure and ground state.", "r²SCAN leaves the 4f electron of trivalent Ce at the Fermi level, which can make an insulator a metal. A partly filled 4f shell has several states in r²SCAN, and a calculation can end in one that is up to 0.1 eV per atom above the lowest.", "The ground state's two gaps alone don't show whether spin–orbit coupling has inverted the bands."], "caution": "The crystal's structure or ground state is in some doubt; see the notes after the results.", "structure": {"cell": {"a": 7.569, "b": 4.33, "c": 8.55, "beta": 106.51}, "sites": [["Cs", "1a", 0, 0, 0], ["Cs", "1e", 0.5, 0.5, 0], ["Ce", "1f", 0, 0.5, 0.5], ["Sn", "1g", 0.5, 0, 0.5], ["Se", "2m", 0.2203, 0, 0.6859], ["Se", "2n", 0.2558, 0.5, 0.3132]], "relaxed_in": "r²SCAN+rVV10", "starting_structure": "a calculated one from the Alexandria database"}, "values": {"band_gap_eV": 0.79, "gap_type": "direct", "valence_top_at": "zone-boundary point k = (0, 0.5, 0.5)", "conduction_bottom_at": "zone-boundary point k = (0, 0.5, 0.5)", "least_direct_gap_eV": 0.79, "band_gap_with_spin_orbit_eV": 0.72, "least_direct_gap_with_spin_orbit_eV": 0.72}, "ground_state": {"method": "r²SCAN+rVV10", "program": "dft", "energy_above_hull_meV_per_atom": 72, "band_gap_eV": 0.26, "band_gap_with_spin_orbit_eV": 0.14, "magnetic_order": "none"}, "notes_on_the_results": {"notes": ["The remaining notes are on the crystal's structure and ground state.", "Its Ce comes out tetravalent, with no moment, which is doubtful in a compound without N, O, F or Cl: in our tests Ce was trivalent in all 30 such compounds that had a gap and a measured structure, though most of their formulas ask for that. So the real crystal, if it exists, may have moments on Ce, and then a narrower gap or none, whatever the method's usual error."]}, "run_times": {"this_property": ["HSE06 single point with band energies, 6 runs (8 atoms): from 82 s (16 k-points, bands at 5 k-points) to 5.7 min (72 k-points, bands at 7 k-points) on 16 vCPUs, summing to 18 min.", "HSE06 single point, 3 runs (8 atoms): from 36 s (16 k-points) to 3.5 min (72 k-points) on 16 vCPUs (Intel Xeon), summing to 7.1 min.", "HSE06+SOC single point with band energies, 2 runs (8 atoms, 45 k-points): 3.4 min (bands at 3 k-points) and 13 min (bands at 7 k-points) on 32 vCPUs.", "Together these used 15 vCPU-hours."]}}